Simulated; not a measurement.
{"formula": "Ca2Al2SiO7", "space_group": "P2_1", "property": "electric field gradients and quadrupole couplings", "method": {"name": "r²SCAN", "program": "dft", "known_error": "In our tests on 74 crystals, 83 quadrupole couplings of various elements lay typically 10% from the measured ones, and within 25% four times in five, though small ones can be far off."}, "notes": ["The gradients are for atoms at rest. Vzz is the tensor's principal value of largest size. A coupling is the size of eQVzz/h, for the isotope's tabulated quadrupole moment Q (Stone, IAEA, INDC(NDS)-0833, 2021). A site's number counts its element's sites in the structure's order.", "The remaining notes are on the crystal's structure and ground state.", "The gap in r²SCAN is typically 20 to 30% too narrow, by our tests."], "caution": "The crystal's structure or ground state is in some doubt; see the notes after the results.", "values": {"sites": {"Ca1": {"Vzz_1e21_V_per_m2": -2.57, "asymmetry": 0.12, "isotope": "43Ca", "quadrupole_coupling_size_MHz": 2.54, "highest_NQR_line_MHz": 0.543}, "Ca2": {"Vzz_1e21_V_per_m2": -3.86, "asymmetry": 0.3, "isotope": "43Ca", "quadrupole_coupling_size_MHz": 3.81, "highest_NQR_line_MHz": 0.809}, "Al1": {"Vzz_1e21_V_per_m2": -2.54, "asymmetry": 0.65, "Vzz_axis": "towards a neighbouring O", "isotope": "27Al", "quadrupole_coupling_size_MHz": 9.01, "highest_NQR_line_MHz": 2.53}, "Al2": {"Vzz_1e21_V_per_m2": 1.58, "asymmetry": 0.4, "Vzz_axis": "at 79° to its shortest bond (to O)", "isotope": "27Al", "quadrupole_coupling_size_MHz": 5.6, "highest_NQR_line_MHz": 1.63}, "Si": {"Vzz_1e21_V_per_m2": -2.8, "asymmetry": 0.16}, "O1": {"Vzz_1e21_V_per_m2": 1.09, "asymmetry": 0.31, "isotope": "17O", "quadrupole_coupling_size_MHz": 0.675, "highest_NQR_line_MHz": 0.199}, "O2": {"Vzz_1e21_V_per_m2": 3.97, "asymmetry": 0.29, "isotope": "17O", "quadrupole_coupling_size_MHz": 2.45, "highest_NQR_line_MHz": 0.725}, "O3": {"Vzz_1e21_V_per_m2": 4.33, "asymmetry": 0.43, "isotope": "17O", "quadrupole_coupling_size_MHz": 2.68, "highest_NQR_line_MHz": 0.777}, "O4": {"Vzz_1e21_V_per_m2": 1.67, "asymmetry": 0.7, "isotope": "17O", "quadrupole_coupling_size_MHz": 1.03, "highest_NQR_line_MHz": 0.287}, "O5": {"Vzz_1e21_V_per_m2": 1.87, "asymmetry": 0.71, "isotope": "17O", "quadrupole_coupling_size_MHz": 1.16, "highest_NQR_line_MHz": 0.321}, "O6": {"Vzz_1e21_V_per_m2": 4.35, "asymmetry": 0.56, "isotope": "17O", "quadrupole_coupling_size_MHz": 2.69, "highest_NQR_line_MHz": 0.766}, "O7": {"Vzz_1e21_V_per_m2": 4.21, "asymmetry": 0.22, "isotope": "17O", "quadrupole_coupling_size_MHz": 2.61, "highest_NQR_line_MHz": 0.775}}}, "structure": {"cell": {"a": 5.044, "b": 7.674, "c": 7.698, "beta": 90.76}, "sites": [["Ca", "2a", 0.0042, 0, 0.3974], ["Ca", "2a", 0.0213, 0.32, 0.0721], ["Al", "2a", 0.4626, 0.5251, 0.8938], ["Al", "2a", 0.4982, 0.6662, 0.256], ["Si", "2a", 0.4472, 0.8114, 0.6068], ["O", "2a", 0.1978, 0.0247, 0.1119], ["O", "2a", 0.236, 0.3097, 0.3968], ["O", "2a", 0.2996, 0.7491, 0.425], ["O", "2a", 0.3023, 0.3338, 0.8216], ["O", "2a", 0.3077, 0.5741, 0.0902], ["O", "2a", 0.3105, 0.0008, 0.6441], ["O", "2a", 0.3204, 0.6832, 0.7535]], "relaxed_in": "r²SCAN", "starting_structure": "a calculated one from the Alexandria database"}, "ground_state": {"method": "r²SCAN", "program": "dft", "energy_above_hull_meV_per_atom": 0, "magnetic_order": "none"}, "notes_on_the_results": {"notes": ["By Löwdin's projections, Al1's p orbital along the axis of Vzz holds 0.44 electrons, and the two across it 0.42 each on average; Al2's p orbital along the axis of Vzz holds 0.40 electrons, and the two across it 0.40 each on average. These counts move charge from anions to cations, so they compare only between sites with like neighbours, and to about 0.03 electron. In our tests an imbalance of under 0.2 electron followed the gradient poorly.", "The remaining notes are on the crystal's structure and ground state.", "Learned potentials relaxed some other structures of this formula and put them higher, and DFT didn't calculate them, so one may still be lower."]}, "run_times": {"this_property": ["r²SCAN single point with electric field gradients (24 atoms, 128 k-points): 12 s on 16 vCPUs (AMD EPYC).", "r²SCAN single point (24 atoms, 128 k-points): 17 s on 16 vCPUs (AMD EPYC).", "Together these used 7.7 vCPU-minutes."]}}